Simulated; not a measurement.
{"formula": "Mn2CoZnN", "space_group": "P4/mmm", "property": "plasma frequency and Fermi velocity", "method": {"name": "r²SCAN", "program": "The DFT code and BoltzTraP2 26.3.1", "known_error": "In our tests on 28 metals, its plasma frequencies missed the measured ones by 13% in the median and were mostly too high, most of all in the magnets Fe and FeSn, at 1.7 and 2.6 times the measured."}, "notes": ["BoltzTraP2 interpolated the bands from 320 irreducible k-points. The sums over the Fermi surface are at 300 K, without spin–orbit coupling. The plasma frequency is Drude's, unscreened. All electrons are taken to have one mean free path λ, which isn't calculated. Correlations that make electrons heavier are left out.", "These are the figures of the magnetic order that is given, and can change much with that order.", "The remaining notes are on the crystal's structure and ground state.", "r²SCAN can give a metal moments that are too large, or that the real one lacks, and can choose the wrong order.", "r²SCAN's large moments on Mn made several metals' volumes over 5% too large in our tests."], "caution": "The crystal's structure or ground state is in some doubt; see the notes after the results.", "values": {"plasma_frequency_eV": 3.58, "rms_fermi_velocity_1e5_m_per_s": 4.13, "resistivity_times_mean_free_path_1e-16_ohm_m2": 17.1, "lowest_plasma_frequency_eV": 3.23, "highest_plasma_frequency_eV": 3.74, "resistivity_times_mean_free_path_along_best_axis_1e-16_ohm_m2": 15.5, "resistivity_times_mean_free_path_along_worst_axis_1e-16_ohm_m2": 21.4, "spin_polarisation_of_current_percent": 3}, "structure": {"cell": {"a": 3.939, "c": 3.755}, "sites": [["Mn", "2e", 0, 0.5, 0.5], ["Co", "1a", 0, 0, 0], ["Zn", "1c", 0.5, 0.5, 0], ["N", "1b", 0, 0, 0.5]], "relaxed_in": "r²SCAN", "starting_structure": "a calculated one from the Alexandria database"}, "ground_state": {"method": "r²SCAN", "program": "dft", "energy_above_hull_meV_per_atom": 71, "magnetic_order": "ferromagnetic", "kind_of_order_is_decided_in_this_method": false}, "notes_on_the_results": {"notes": ["The plasma frequency is 3.74 eV in the ab plane and 3.23 along c, with a root mean square of 3.58.", "The resistivity times λ is 15.5 × 10⁻¹⁶ Ω m² in the ab plane and 21.4 along c, with a harmonic mean of 17.1.", "The mean plasma frequency is 2.57 eV for the majority spin and 2.49 eV for the minority spin, which add in squares. In these sums the two spins have 0.10 and 0.24 states per eV and atom, with root-mean-square velocities of 5.56 and 3.39 × 10⁵ m/s. With one relaxation time, the current's spin polarisation is 3%, in favour of the majority spin.", "The remaining notes are on the crystal's structure and ground state.", "The magnetic order is undecided, since the lowest states are too close to rank with confidence."]}, "run_times": {"this_property": ["r²SCAN single point with band energies (5 atoms, 1,600 k-points, bands at 128 k-points, spin-polarised): 19 s on 4 vCPUs (AMD EPYC).", "r²SCAN single point with band energies, 2 runs (5 atoms, 1,600 k-points, bands at 320 k-points, spin-polarised): 10 to 11 s each on 16 vCPUs (AMD EPYC).", "BoltzTraP2, band interpolation and Boltzmann transport, 2 runs (5 atoms, 6 bands): 9 s (320 irreducible k-points) and 12 s (128 irreducible k-points) on 4 vCPUs (AMD EPYC).", "Together these used 8.3 vCPU-minutes."]}}